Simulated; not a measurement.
{"formula": "NaBiMoReO8", "space_group": "I-4", "property": "band gap", "method": {"name": "HSE06, without phonons or spin–orbit coupling", "program": "dft", "known_error": "We have no test on such magnets, and in our tests on 44 magnetic insulators of 3d metals HSE06 missed the measured gap by 0.7 eV on average."}, "notes": ["Whether the gap is direct is judged in the zone of the magnetic cell, which is twice as large as the crystal's primitive cell and folds its bands.", "Spin–orbit coupling, which is left out, may narrow or close this gap.", "In our tests on 266 insulators with bismuth, it took 0.45 eV off the gap in the median, and up to 1.7.", "HSE06 with spin–orbit coupling isn't set up here for magnets.", "An atomic sphere holds only a third to three quarters of a 4d or 5d ion's spin.", "The remaining notes are on the crystal's structure and ground state.", "The ground state's two gaps alone don't show whether spin–orbit coupling has inverted the bands.", "r²SCAN+U can choose the wrong magnetic order, or give one to a crystal that really has none."], "caution": "Some of these results are doubtful; see the notes after them.", "values": {"band_gap_eV": 1.63, "gap_type": "indirect", "least_direct_gap_eV": 1.72, "band_gap_with_spin_orbit_eV": null, "sizes_of_the_largest_moments_within_atomic_spheres_μB": {"Re": 0.33}}, "structure": {"cell": {"a": 5.287, "c": 11.505}, "sites": [["Na", "2a", 0, 0, 0], ["Bi", "2c", 0, 0.5, 0.25], ["Mo", "2b", 0, 0, 0.5], ["Re", "2d", 0, 0.5, 0.75], ["O", "8g", 0.147, 0.2381, 0.4141], ["O", "8g", 0.1568, 0.7447, 0.8283]], "relaxed_in": "r²SCAN+U (U = 2.7 eV on Mo)", "starting_structure": "a calculated one from the Open Quantum Materials Database"}, "ground_state": {"method": "r²SCAN+U", "program": "dft", "energy_above_hull_meV_per_atom": 75, "band_gap_eV": 0.74, "band_gap_with_spin_orbit_eV": 0.44, "magnetic_order": "antiferromagnetic"}, "notes_on_the_results": {"notes": ["HSE06 can hold up moments and open a false gap in a compound of a 4d or 5d metal that is really a metal, as many ruthenates and molybdates are."]}, "run_times": {"this_property": ["HSE06 single point with band energies (24 atoms, 24 k-points, bands at 5 k-points, spin-polarised): 4.8 min on 16 vCPUs (Intel Xeon)."]}}